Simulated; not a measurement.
{"formula": "Cm2TeI2", "space_group": "R-3m", "property": "plasma frequency and Fermi velocity", "method": {"name": "r²SCAN+rVV10", "program": "The DFT code and BoltzTraP2 26.3.1", "known_error": "In our tests on 28 metals, its plasma frequencies missed the measured ones by 13% in the median and were mostly too high, most of all in the magnets Fe and FeSn, at 1.7 and 2.6 times the measured."}, "notes": ["BoltzTraP2 interpolated the bands from 9348 irreducible k-points. The sums over the Fermi surface are at 300 K, without spin–orbit coupling, averaged over magnetic domains. The plasma frequency is Drude's, unscreened. All electrons are taken to have one mean free path λ, which isn't calculated. Correlations that make electrons heavier are left out.", "In reality an actinide's 5f bands are much changed by spin–orbit coupling and by correlation, which are left out, so these figures are only a rough guide wherever those bands reach the Fermi level.", "These are the figures of the magnetic order that is given, and can change much with that order.", "The remaining notes are on the crystal's structure and ground state.", "Nearly all the compounds of Cm from which the hull is built are copies of like elements' compounds, so a missing competing phase is likelier than usual.", "Without a U, r²SCAN+rVV10 can turn an insulating oxide or halide with moments into a metal."], "caution": "Some of these results are doubtful; see the notes after them.", "structure": {"cell": {"a": 4.357, "c": 32.071}, "sites": [["Cm", "6c", 0, 0, 0.3867], ["Te", "3a", 0, 0, 0], ["I", "6c", 0, 0, 0.2189]], "relaxed_in": "r²SCAN+rVV10", "starting_structure": "a calculated one, made by putting other elements into a structure from the Materials Project or the Crystallography Open Database, with its cell estimated from like compounds, by learned potentials and a fit to DFT's volumes"}, "values": {"plasma_frequency_eV": 1.53, "rms_fermi_velocity_1e5_m_per_s": 2.91, "resistivity_times_mean_free_path_1e-16_ohm_m2": 66.9, "lowest_plasma_frequency_eV": 0.18, "highest_plasma_frequency_eV": 1.87, "resistivity_times_mean_free_path_along_best_axis_1e-16_ohm_m2": 44.9, "resistivity_times_mean_free_path_along_worst_axis_1e-16_ohm_m2": null}, "ground_state": {"method": "r²SCAN+rVV10", "program": "dft", "energy_above_hull_meV_per_atom": 23, "magnetic_order": "antiferromagnetic"}, "notes_on_the_results": {"notes": ["The plasma frequency is 1.87 eV in the ab plane and 0.18 along c, with a root mean square of 1.53. On their own k-mesh, these sums have 0.37 states per eV and atom at the Fermi level.", "The resistivity times λ is 44.9 × 10⁻¹⁶ Ω m² in the ab plane and 3400 along c, with a harmonic mean of 66.9. A product of over 999 isn't given as a value, since it is only rough, and the k-mesh's noise can make it far too low.", "A plasma frequency under 0.2 eV may be mostly the k-mesh's noise.", "The remaining notes are on the crystal's structure and ground state.", "In its magnetic order, a distortion strains the crystal by up to 0.8% and shifts atoms by up to 0.01 Å, which is averaged out in the structure that is given.", "r²SCAN+rVV10 can choose the wrong magnetic order in a metal."]}, "run_times": {"this_property": ["r²SCAN+rVV10 single point with band energies, 31 runs (10 atoms, 280 k-points, spin-polarised): from 77 s (bands at 320 k-points) to 9.6 min (bands at 623 k-points) on 16 vCPUs, summing to 2.2 h.", "BoltzTraP2, band interpolation and Boltzmann transport, 4 runs (10 atoms, 8 bands): from 3 s (70 irreducible k-points) to 9 s (1,185 irreducible k-points) on 4 vCPUs (AMD EPYC), summing to 22 s.", "BoltzTraP2, band interpolation and Boltzmann transport, 2 runs (10 atoms, 8 bands): 46 s (3,270 irreducible k-points) and 4.5 min (9,348 irreducible k-points) on 32 vCPUs (AMD EPYC).", "Together these used 38 vCPU-hours."]}}